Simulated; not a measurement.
{"formula": "Ti3V2P3", "space_group": "P6_3/mcm", "property": "electric field gradients and quadrupole couplings", "method": {"name": "r²SCAN", "program": "dft", "known_error": "In our tests on 74 crystals, 83 quadrupole couplings of various elements lay typically 10% from the measured ones, and within 25% four times in five, though small ones can be far off."}, "notes": ["The gradients are for atoms at rest. Vzz is the tensor's principal value of largest size. A coupling is the size of eQVzz/h, for the isotope's tabulated quadrupole moment Q (Stone, IAEA, INDC(NDS)-0833, 2021)."], "caution": "Some of these results are doubtful; see the notes after them.", "structure": {"cell": {"a": 7.131, "c": 4.912}, "sites": [["Ti", "6g", 0.258, 0, 0.25], ["V", "4d", "1/3", "2/3", 0], ["P", "6g", 0.6124, 0, 0.25]], "relaxed_in": "r²SCAN", "starting_structure": "a calculated one from the Alexandria database"}, "values": {"sites": {"Ti": {"Vzz_1e21_V_per_m2": -2.38, "asymmetry": 0.43, "isotope": "49Ti", "quadrupole_coupling_size_MHz": 14.2, "highest_NQR_line_MHz": 2.99}, "V": {"Vzz_1e21_V_per_m2": -2.11, "asymmetry": 0.0, "Vzz_axis": "along c (towards a neighbouring V)", "isotope": "51V", "quadrupole_coupling_size_MHz": 2.65, "highest_NQR_line_MHz": 0.568}, "P": {"Vzz_1e21_V_per_m2": 2.87, "asymmetry": 0.23}}}, "ground_state": {"method": "r²SCAN", "program": "dft", "energy_above_hull_meV_per_atom": 100, "magnetic_order": "none"}, "notes_on_the_results": {"notes": ["By Löwdin's projections, V's d orbitals hold 4.15 electrons, and dxy + dx²−y² − (dxz + dyz)/2 − dz² is −0.06, with z along the axis of Vzz. These counts move charge from anions to cations, so they compare only between sites with like neighbours, and to about 0.03 electron. A positive imbalance makes Vzz more positive, but uneven p orbitals, which aren't counted, often outweigh it.", "At Ti and P, a coarser mesh of k-points may change the gradient by up to a quarter, or by 0.04 × 10²¹ V/m² where it is small."]}, "run_times": {"this_property": ["r²SCAN single point with electric field gradients (16 atoms, 1,053 k-points): 7 s on 16 vCPUs (AMD EPYC).", "r²SCAN single point with electric field gradients (16 atoms, 490 k-points): 37 s on 4 vCPUs (Intel Xeon).", "r²SCAN single point (16 atoms, 490 k-points): 53 s on 4 vCPUs (Intel Xeon).", "Together these used 7.9 vCPU-minutes."]}}